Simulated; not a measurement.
{"formula": "HfZr2IrCu2Al3", "space_group": "Amm2", "property": "plasma frequency and Fermi velocity", "method": {"name": "r²SCAN", "program": "The DFT code and BoltzTraP2 26.3.1", "known_error": "In our tests on 28 metals, its plasma frequencies missed the measured ones by 13% in the median and were mostly too high, most of all in the magnets Fe and FeSn, at 1.7 and 2.6 times the measured."}, "notes": ["BoltzTraP2 interpolated the bands from 235 irreducible k-points. The sums over the Fermi surface are at 300 K, without spin–orbit coupling. The plasma frequency is Drude's, unscreened. All electrons are taken to have one mean free path λ, which isn't calculated. Correlations that make electrons heavier are left out."], "structure": {"cell": {"a": 4.072, "b": 11.272, "c": 6.559}, "sites": [["Hf", "2a", 0, 0, 0], ["Zr", "4d", 0, 0.2099, 0.3726], ["Ir", "2a", 0, 0, 0.5868], ["Cu", "4e", 0.5, 0.1647, 0.0811], ["Al", "2b", 0.5, 0, 0.3365], ["Al", "4e", 0.5, 0.1235, 0.7051]], "relaxed_in": "r²SCAN", "starting_structure": "a calculated one from the Open Quantum Materials Database"}, "values": {"plasma_frequency_eV": 2.97, "rms_fermi_velocity_1e5_m_per_s": 2.82, "resistivity_times_mean_free_path_1e-16_ohm_m2": 17.3, "lowest_plasma_frequency_eV": 2.52, "highest_plasma_frequency_eV": 3.62, "resistivity_times_mean_free_path_along_best_axis_1e-16_ohm_m2": 12.9, "resistivity_times_mean_free_path_along_worst_axis_1e-16_ohm_m2": 21.7}, "ground_state": {"method": "r²SCAN", "program": "dft", "energy_above_hull_meV_per_atom": 5, "magnetic_order": "none"}, "notes_on_the_results": {"notes": ["The plasma frequency is 3.62 eV along a, 2.64 along c and 2.52 along b, with a root mean square of 2.97. On their own k-mesh, these sums have 0.71 states per eV and atom at the Fermi level.", "The resistivity times λ is 12.9 × 10⁻¹⁶ Ω m² along a, 20.1 along c and 21.7 along b, with a harmonic mean of 17.3."]}, "run_times": {"this_property": ["r²SCAN single point with band energies (9 atoms, 288 k-points, bands at 92 k-points): 32 s on 4 vCPUs (AMD EPYC).", "r²SCAN single point with band energies, 2 runs (9 atoms, 288 k-points): 21 s (bands at 235 k-points) and 21 s (bands at 320 k-points) on 16 vCPUs.", "BoltzTraP2, band interpolation and Boltzmann transport, 2 runs (9 atoms, 6 bands): 3 s (235 irreducible k-points) and 4 s (92 irreducible k-points) on 4 vCPUs (AMD EPYC).", "Together these used 14 vCPU-minutes."]}}